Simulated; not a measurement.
{"formula": "Cs2TlAsF6", "space_group": "Fm-3m", "property": "band gap", "method": {"name": "HSE06, without phonons or spin–orbit coupling, but for the values that name the coupling", "program": "dft", "known_error": "In our tests on ten halides of Tl or Pb, HSE06 without spin–orbit coupling missed the measured gap by 0.3 eV on average, either way."}, "notes": ["The change that spin–orbit coupling makes to the gap is from HSE06 made self-consistent with it.", "In our tests on five halides of Tl or Pb, HSE06's gap with the coupling was 0.4 to 1.0 eV narrower than the measured one."], "structure": {"cell": {"a": 9.413}, "sites": [["Cs", "8c", 0.25, 0.25, 0.25], ["Tl", "4a", 0, 0, 0], ["As", "4b", 0.5, 0.5, 0.5], ["F", "24e", 0.2817, 0, 0]], "relaxed_in": "r²SCAN", "starting_structure": "a calculated one from the Materials Project"}, "values": {"band_gap_eV": 3.48, "gap_type": "direct", "valence_top_at": "Γ", "conduction_bottom_at": "Γ", "least_direct_gap_eV": 3.48, "band_gap_with_spin_orbit_eV": 2.9, "least_direct_gap_with_spin_orbit_eV": 2.9}, "ground_state": {"method": "r²SCAN", "program": "dft", "energy_above_hull_meV_per_atom": 74, "band_gap_eV": 2.83, "band_gap_with_spin_orbit_eV": 2.24, "magnetic_order": "none"}, "run_times": {"this_property": ["HSE06 single point, 2 runs (10 atoms): 5 s (16 k-points) and 9 s (4×4×4 k-mesh) on 16 vCPUs.", "HSE06+SOC single point (10 atoms, 16 k-points): 31 s on 16 vCPUs (Intel Xeon).", "Together these used 12 vCPU-minutes."]}}